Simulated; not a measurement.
{"formula": "CeGdCl3", "space_group": "C2/m", "property": "refractive index and optical absorption", "method": {"name": "r²SCAN+U by independent particles, moved to HSE06's gap, without excitons, local fields, phonons or spin–orbit coupling", "program": "dft", "known_error": "We have no test on magnets, and in our tests on 54 other crystals with direct gaps over 1.2 eV, it missed the refractive index measured below the gap by 3% on average."}, "notes": ["Spin–orbit coupling, which is left out, splits a partly filled f shell, and may change the gap and this spectrum markedly.", "The onsets share the error of HSE06's gap. We have no test on such magnets, and in our tests on 44 magnetic insulators of 3d metals HSE06 missed the measured gap by 0.7 eV on average.", "The remaining notes are on the crystal's structure and ground state.", "In our tests on UO₂, CeO₂ and CeF₃, the gap in r²SCAN+U was about 1 to 3 eV too narrow (against the measured gaps in Chen and Kaltsoyannis, J. Phys. Chem. C 126, 11426, 2022; Lukens et al., Chemical Science, 2023; and Itoh et al., Journal of Luminescence, 2009).", "r²SCAN+U can choose the wrong magnetic order, or give one to a crystal that really has none."], "caution": "The crystal's structure or ground state is in some doubt; see the notes after the results.", "structure": {"cell": {"a": 15.572, "b": 4.038, "c": 10.324, "beta": 117.36}, "sites": [["Ce", "4i", 0.0906, 0, 0.4442], ["Gd", "4i", 0.3597, 0, 0.2026], ["Cl", "4i", 0.1609, 0, 0.0065], ["Cl", "4i", 0.2687, 0, 0.3771], ["Cl", "4i", 0.4588, 0, 0.7768]], "relaxed_in": "r²SCAN+U (U = 1 eV on Ce)", "starting_structure": "a calculated one from the Open Quantum Materials Database"}, "values": {"refractive_index_at_long_wavelengths": 2.76, "electronic_permittivity": 7.62, "refractive_index_at_589_nm": 2.36, "refractive_index_at_589_nm_by_polarisation": {"nearly perpendicular to the bc plane": 1.7, "at 9° from c": 2.12, "at 5° from b": 3.12}, "birefringence_at_long_wavelengths": 0.178, "birefringence_at_589_nm": 1.419, "abbe_number": null, "onset_of_direct_absorption_at_1_per_μm_eV": 1.1, "onset_above_band_gap_eV": 0.07, "onset_of_direct_absorption_at_10_per_μm_eV": 1.28, "direct_absorption_at_589_nm_per_μm": 23, "efficiency_of_an_ideal_solar_cell_0.5_μm_thick_by_direct_absorption_percent": 29.8}, "ground_state": {"method": "r²SCAN+U", "program": "dft", "energy_above_hull_meV_per_atom": 50, "magnetic_order": "antiferromagnetic"}, "notes_on_the_results": {"notes": ["Every transition is moved up by 0.52 eV, which makes the least direct gap 1.10 eV, as in HSE06. The band gap in HSE06 is 1.02 eV, and without phonons nothing is absorbed between the two.", "The transition across r²SCAN+U's least direct gap is weak: its Kane energy 2|p|²/m is 0.04 eV, as a mean over polarisations. No transition at that point up to 3.0 eV higher has a mean Kane energy of 1 eV.", "The polarisations' onsets lie close together: their spread, from where one reaches 1 per μm to where all do, is 0.04 eV.", "Up to 8 eV, the mean ε₂, smoothed by 0.1 eV, has a peak of 6.4 at 1.8 eV.", "Light of 589 nm lies above the direct gap, so the index there is the real part of a complex one, which we haven't tested and which can change fast with the wavelength. The mean index doesn't rise from 656 nm to 486, where it is 2.62 and 2.15, so it has no Abbe number.", "Sunlight (AM1.5G) offers 47.0 mA/cm² above the band gap of 1.02 eV, of which a film 500 nm thick on a mirror, with no reflection at its front, absorbs 44.3 by direct transitions. With only the radiative loss of a perfect absorber with that gap, a film's efficiency would be 29.8%.", "In a magnet one shift for all transitions is crude, and those within an ion's own shell, which colour many such crystals, are missing. Its magnetic order, with its orbitals, has less symmetry than the given structure, and so adds to any difference between polarisations. Domains, or warmth, would average that part out. r²SCAN+U misplaces the f levels of Ce and Gd, so the transitions from or to them are unreliable.", "The remaining notes are on the crystal's structure and ground state.", "An order of the f orbitals strains the crystal by up to 0.6% and shifts atoms by up to 0.02 Å, which is averaged out in the structure that is given."]}, "run_times": {"this_property": ["HSE06 single point with band energies, with its SCF unconverged, 2 runs (20 atoms, 18 k-points, bands at 9 k-points, spin-polarised): 2.5 to 5.1 min each on 32 vCPUs (Intel Xeon).", "PBEsol+U single point, 2 runs (20 atoms, 8 k-points, spin-polarised): 72 s to 12 min each on 4 vCPUs (Intel Xeon).", "PBEsol+U search for the lowest filling of the orbitals (20 atoms, 8 k-points, spin-polarised, light settings): 4.7 min on 4 vCPUs (Intel Xeon).", "HSE06 single point with band energies (20 atoms, 18 k-points, bands at 9 k-points, spin-polarised): 57 min on 32 vCPUs (Intel Xeon).", "r²SCAN+U single point with independent-particle optics, with its SCF unconverged, 2 runs (20 atoms, 72 k-points, spin-polarised): 2.4 min (1 k-point for the optics, 128 empty bands) and 2.6 min (198 empty bands) on 16 vCPUs (AMD EPYC).", "r²SCAN+U single point with independent-particle optics (20 atoms, 72 k-points, 198 empty bands, k·p interpolation between the k-points, spin-polarised): 1.7 h on 16 vCPUs (Intel Xeon).", "r²SCAN+U single point with independent-particle optics (20 atoms, 72 k-points, 1 k-point for the optics, 128 empty bands, spin-polarised): 9.4 min on 32 vCPUs (Intel Xeon).", "Together these used 69 vCPU-hours."]}}